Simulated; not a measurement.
{"formula": "BaAu9In2", "space_group": "R-3m", "property": "plasma frequency and Fermi velocity", "method": {"name": "r²SCAN", "program": "The DFT code and BoltzTraP2 26.3.1", "known_error": "In our tests on 28 metals, its plasma frequencies missed the measured ones by 13% in the median and were mostly too high, most of all in the magnets Fe and FeSn, at 1.7 and 2.6 times the measured."}, "notes": ["BoltzTraP2 interpolated the bands from 1794 irreducible k-points. The sums over the Fermi surface are at 300 K, without spin–orbit coupling. The plasma frequency is Drude's, unscreened. All electrons are taken to have one mean free path λ, which isn't calculated. Correlations that make electrons heavier are left out."], "values": {"plasma_frequency_eV": 4.14, "rms_fermi_velocity_1e5_m_per_s": 6.65, "resistivity_times_mean_free_path_1e-16_ohm_m2": 21.1, "lowest_plasma_frequency_eV": 3.87, "highest_plasma_frequency_eV": 4.62, "resistivity_times_mean_free_path_along_best_axis_1e-16_ohm_m2": 17.3, "resistivity_times_mean_free_path_along_worst_axis_1e-16_ohm_m2": 23.7}, "structure": {"cell": {"a": 5.754, "c": 26.675}, "sites": [["Ba", "3a", 0, 0, 0], ["Au", "3b", 0, 0, 0.5], ["Au", "6c", 0, 0, 0.3338], ["Au", "18h", 0.1637, 0.8363, 0.2474], ["In", "6c", 0, 0, 0.1478]], "relaxed_in": "r²SCAN", "starting_structure": "a calculated one from the Alexandria database"}, "ground_state": {"method": "r²SCAN", "program": "dft", "energy_above_hull_meV_per_atom": 64, "magnetic_order": "none"}, "notes_on_the_results": {"notes": ["The plasma frequency is 3.87 eV in the ab plane and 4.62 along c, with a root mean square of 4.14. On their own k-mesh, these sums have 0.32 states per eV and atom at the Fermi level.", "The resistivity times λ is 23.7 × 10⁻¹⁶ Ω m² in the ab plane and 17.3 along c, with a harmonic mean of 21.1."]}, "run_times": {"this_property": ["r²SCAN single point with band energies (12 atoms, 196 k-points, bands at 40 k-points): 30 s on 4 vCPUs (Intel Xeon).", "r²SCAN single point with band energies, 9 runs (12 atoms, 196 k-points): from 18 s (bands at 98 k-points) to 42 s (bands at 264 k-points) on 16 vCPUs, summing to 4.1 min.", "BoltzTraP2, band interpolation and Boltzmann transport, 5 runs (12 atoms, 7 bands): from 8 s (40 irreducible k-points) to 31 s (1,794 irreducible k-points) on 4 vCPUs (AMD EPYC), summing to 71 s.", "Together these used 72 vCPU-minutes."]}}